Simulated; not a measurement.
{"formula": "Mg30CoAlO32", "space_group": "P4/mmm", "property": "band gap", "method": {"name": "HSE06, without phonons or spin–orbit coupling", "program": "dft", "known_error": "In our tests on 44 magnetic insulators of 3d metals, HSE06 missed the measured gap, mostly an edge of absorption, by 0.7 eV on average, and was usually too wide."}, "notes": ["Whether the gap is direct is left open, since the calculated cell is nearly 32 copies of a smaller one, whose bands it folds together.", "Excitations within a partly filled d shell can absorb light far below this gap.", "The remaining notes are on the crystal's structure and ground state.", "r²SCAN+U can choose the wrong magnetic order, or give one to a crystal that really has none."], "caution": "The crystal's structure or ground state is in some doubt; see the notes after the results.", "structure": {"cell": {"a": 8.399, "c": 8.409}, "sites": [["Mg", "1a", 0, 0, 0], ["Mg", "1b", 0, 0, 0.5], ["Mg", "2e", 0, 0.5, 0.5], ["Mg", "2f", 0, 0.5, 0], ["Mg", "4j", 0.2521, 0.2521, 0], ["Mg", "4k", 0.2499, 0.2499, 0.5], ["Mg", "8s", 0.2503, 0, 0.2488], ["Mg", "8t", 0.2518, 0.5, 0.2463], ["Co", "1c", 0.5, 0.5, 0], ["Al", "1d", 0.5, 0.5, 0.5], ["O", "2g", 0, 0, 0.2515], ["O", "2h", 0.5, 0.5, 0.2773], ["O", "4i", 0, 0.5, 0.2542], ["O", "4l", 0.2489, 0, 0], ["O", "4m", 0.2516, 0, 0.5], ["O", "4n", 0.2399, 0.5, 0], ["O", "4o", 0.2621, 0.5, 0.5], ["O", "8r", 0.2506, 0.2506, 0.2506]], "relaxed_in": "r²SCAN+U (U = 2.3 eV on Co)", "starting_structure": "a calculated one from the Materials Project"}, "values": {"band_gap_eV": 2.63, "gap_type": null, "least_direct_gap_eV": null, "sizes_of_the_largest_moments_within_atomic_spheres_μB": {"Co": 1.85}}, "ground_state": {"method": "r²SCAN+U", "program": "dft", "energy_above_hull_meV_per_atom": 27, "band_gap_eV": 2.24, "magnetic_order": "ferromagnetic", "kind_of_order_is_decided_in_this_method": false}, "notes_on_the_results": {"notes": ["The remaining notes are on the crystal's structure and ground state.", "The lowest calculated mixture of competing phases rests on the fitted energy of Co, with which that metal's compounds are usually off by 0.1 eV for each of its atoms, and seldom by over 0.3. Alloys and other metal-rich compounds of Co are left out in r²SCAN+U, and one of them might lower the mixture.", "The magnetic order is undecided, since the lowest states are too close to rank with confidence. The spins lie 8.4 Å or more apart and hardly couple, so they would be paramagnetic at all but the lowest temperatures."]}, "run_times": {"this_property": ["HSE06 single point with band energies (64 atoms, 8 k-points, bands at 4 k-points, spin-polarised): 47 s on 32 vCPUs (AMD EPYC).", "PBEsol+U single point (64 atoms, 4 k-points, spin-polarised): 34 s on 4 vCPUs (AMD EPYC 7R43).", "HSE06 single point (64 atoms, 8 k-points, spin-polarised): 45 s on 16 vCPUs (AMD EPYC).", "Together these used 39 vCPU-minutes."]}}